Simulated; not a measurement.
{"formula": "NaPuW2O8", "space_group": "I-4", "property": "orbital make-up of the electronic states", "method": {"name": "r²SCAN+U (U = 1 eV on Pu and 3 eV on W), with Löwdin's projections of the states", "program": "dft", "known_error": "We haven't tested it with a U on an f shell, and without a U another choice of orbitals often changes a share by 10 to 60% of itself, and typically moves a centre by 0.1 eV, or by 0.3 for an early metal's d and 0.7 for a metal's p."}, "notes": ["The DFT code projects the states on free atoms' orbitals, made orthogonal by Löwdin's method, and our own script averages over energy, so counts and shares are approximate.", "A shell's centre is the mean energy of the middle 80% of its filled states, over all its element's atoms, and its marks are the means around their 10% and 90% points. Its count includes its share of the bonds, so a formally empty shell has one too.", "What a shell has below the lowest energy that is counted, as in the 2s bands of N, O and F, is left out, so its count can be short.", "Energies are from the valence-band top, and states are counted down to −12 eV. A shell may have gaps between its marks, so its centre is a mean and needn't be a level. Weight in a distant band can pull a mark far out, and the centre too.", "The U lowers the filled states of the shell that it acts on and raises the empty ones, so these figures depend on its size.", "In reality the 5f states of Pu are much changed by spin–orbit coupling and by correlation, which are left out, so their figures are only a rough guide.", "The shares of the highest filled and the lowest empty state are means over any states that are degenerate with them. Those within 0.3 eV can differ, since a flatter band nearby can outweigh that state.", "The rest of the states lies in shells that aren't named, such as most elements' outer s, or in no orbital, as between the atoms. Most metals' empty p shells aren't projected on, so their neighbours' counts and shares take in part of that weight.", "The d shell of Pu is wide enough to take in part of the neighbours' states, so its weight in the filled states can be too high.", "These states are calculated without spin–orbit coupling, which would split W 5d.", "The remaining notes are on the crystal's structure and ground state.", "With spin–orbit coupling a gap in r²SCAN+U is usually too narrow, so it needn't be nearer the real one than the gap without.", "r²SCAN+U can choose the wrong magnetic order, or give one to a crystal that really has none."], "caution": "The crystal's structure or ground state is in some doubt; see the notes after the results.", "structure": {"cell": {"a": 5.308, "c": 11.389}, "sites": [["Na", "2a", 0, 0, 0], ["Pu", "2c", 0, 0.5, 0.25], ["W", "2b", 0, 0, 0.5], ["W", "2d", 0, 0.5, 0.75], ["O", "8g", 0.1484, 0.2361, 0.4116], ["O", "8g", 0.1572, 0.7376, 0.8343]], "relaxed_in": "r²SCAN+U (U = 1 eV on Pu and 3 eV on W)", "starting_structure": "a calculated one from the Open Quantum Materials Database"}, "values": {"filled_shells": {"Pu 6d": {"electrons_per_atom": 1.1, "centre_eV": -5.47, "lower_mark_eV": -6.8, "upper_mark_eV": -3.3}, "Pu 5f": {"electrons_per_atom": 5.2, "centre_eV": -0.65, "lower_mark_eV": -2.7, "upper_mark_eV": 0.0}, "W 5d": {"electrons_per_atom": 3.1, "centre_eV": -6.0, "lower_mark_eV": -6.8, "upper_mark_eV": -4.7}, "O 2p": {"electrons_per_atom": 4.8, "centre_eV": -4.46, "lower_mark_eV": -6.5, "upper_mark_eV": -2.8}}, "shares_within_0.3_eV_of_the_valence_band_top_percent": {"Pu 5f": 93, "O 2p": 5, "W 5d": 1, "the rest": 1}, "shares_within_0.3_eV_of_the_conduction_band_bottom_percent": {"Pu 5f": 86, "W 5d": 7, "O 2p": 4, "Pu 6d": 1, "the rest": 2}, "shares_of_the_highest_filled_state_percent": {"Pu 5f": 92, "O 2p": 6, "the rest": 2}, "shares_of_the_lowest_empty_state_percent": {"Pu 5f": 82, "W 5d": 11, "O 2p": 3, "Pu 6d": 2, "the rest": 1}, "other_spins_edge_below_the_valence_band_top_eV": 2.42, "other_spins_edge_above_the_conduction_band_bottom_eV": 0.57, "top_and_bottom_have_opposite_spins": false}, "ground_state": {"method": "r²SCAN+U", "program": "dft", "energy_above_hull_meV_per_atom": 0, "magnetic_order": "ferromagnetic", "kind_of_order_is_decided_in_this_method": false}, "notes_on_the_results": {"notes": ["The remaining notes are on the crystal's structure and ground state.", "The ground state's moments on plutonium are the spins alone, without the orbital moments that spin–orbit coupling brings. The real moments on plutonium, and their order, may be quite different, or they may vanish.", "The magnetic order is undecided, since the lowest states are too close to rank with confidence.", "The gap depends on the order: in r²SCAN+U and on the same k-points, another state, with opposed spins and no net moment, has a gap that is 0.06 eV wider.", "An order of the f orbitals strains the crystal by up to 0.3% and shifts atoms by up to 0.02 Å, which is averaged out in the structure that is given.", "The electrons with a U may settle in several states, and this is the lowest that a search found in this cell."]}, "run_times": {"this_property": ["r²SCAN+U single point with density of states (12 atoms, 5×5×5 k-mesh, 1,440-point k-mesh for the density of states, spin-polarised): 90 s on 16 vCPUs (AMD EPYC)."]}}